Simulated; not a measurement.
{"formula": "KV2O4(IO3)3", "space_group": "Ima2", "property": "an insulator's quasiparticle gap, as photoemission measures it", "method": {"name": "G₀W₀, starting from the crystal as relaxed in r²SCAN", "program": "dft", "settings": {"start": "HSE06"}, "as_run": ["G₀W₀ from HSE06, by the DFT code, on the structure that r²SCAN relaxed in the DFT code, with the screening's full dependence on frequency and without spin–orbit coupling or phonons."], "by_quantity": ["band gap, least direct gap: G₀W₀ from HSE06"], "in_general": "One step of many-body perturbation theory corrects a starting functional's band edges for screened exchange and correlation. Excitons, phonons and spin–orbit coupling, which usually lower absorption edges, are left out. Started from r²SCAN it averaged 0.1 eV above 24 simple solids' measured gaps, and started from HSE06 0.3, scattering by 0.2. Those tests extrapolated the basis, where this calculation takes the DFT code's correction for it, and their errors needn't hold where compact d or f levels form a band edge. The DFT code calculates the quasiparticle levels. Our own scripts extrapolate them in k-points, apply the DFT code's correction for the incomplete basis, interpolate the corrections onto the crystal's denser bands, and for heavy atoms may estimate spin–orbit coupling from its effect in r²SCAN."}, "notes": ["G₀W₀ from HSE06, by the DFT code, on the structure that r²SCAN relaxed in the DFT code, with the screening's full dependence on frequency and without spin–orbit coupling or phonons."], "caution": "Some of these results are doubtful; see the notes after them.", "structure": {"cell": {"a": 13.806, "b": 10.267, "c": 8.093}, "sites": [["K", "4b", 0.25, 0.1064, 0.0047], ["V", "8c", 0.129, 0.017, 0.4594], ["I", "4b", 0.25, 0.7199, 0.2141], ["I", "8c", 0.0113, 0.2457, 0.2268], ["O", "4a", 0, 0, 0.5043], ["O", "4b", 0.25, 0.5191, 0.8795], ["O", "4b", 0.25, 0.6525, 0.4179], ["O", "8c", 0.0408, 0.1581, 0.9037], ["O", "8c", 0.1005, 0.11, 0.2551], ["O", "8c", 0.0973, 0.6597, 0.7982], ["O", "8c", 0.1496, 0.6175, 0.1309], ["O", "8c", 0.1531, 0.141, 0.5743]], "relaxed_in": "r²SCAN", "starting_structure": "a measured one from the Crystallography Open Database"}, "values": {"band_gap_by_G₀W₀_from_HSE06_in_eV": 3.41, "least_direct_gap_by_G₀W₀_from_HSE06_in_eV": 3.41, "excess_of_the_least_direct_gap_over_the_band_gap_by_G₀W₀_from_HSE06_in_eV": 0}, "notes_on_the_results": {"notes": ["Band gap by G₀W₀: 3.41 eV, direct, at the zone-boundary point k = (1, 0, 0). Other k-points, in another valley or along a flat band, lie so near an edge in energy that whether the gap is direct is too close to tell. Taken at face value, the valence band is 0.04 eV lower at the zone-boundary point k = (0.5, 0.5, 0) than at the zone-boundary point k = (1, 0, 0). Here k is in the reciprocal axes of the conventional cell.", "In HSE06, G₀W₀'s two edge states lie 2.82 eV apart. The quasiparticles' weights Z are 0.77 at the top and 0.75 at the bottom.", "Convergence: 9 k-points, with the screening and the empty bands cut off at 100 eV, give an unconverged 3.59 eV between the final edge states. Extrapolating the mesh, from 4 and 9 points, changes that by 0.00 eV. The DFT code's own correction for the incomplete basis, taken from two further runs on that finer mesh, one without it and one with it and with the program's own choice of bands and screening cutoff, changes those states' separation by −0.19 eV. An edge lies between the mesh's points, where the correction is interpolated. The numerical error is about ±0.25 eV, mostly from the basis. That error's share from the basis isn't measured for this crystal, but is taken as 40% of the correction, and at least 0.25 eV.", "The compact d levels of V converge very slowly with the basis in GW, so where they form a band edge, the gap rests on the DFT code's correction for that basis, and may be off by a few tenths of an eV. But its accuracy isn't established for V, where the error may be larger. Spin–orbit coupling changes r²SCAN's gap by under 0.02 eV."], "on_the_method": {"caveats": ["The compact d levels of V converge very slowly with the basis in GW, so where they form a band edge, the gap rests on the DFT code's correction for that basis, and may be off by a few tenths of an eV. But its accuracy isn't established for V, where the error may be larger.", "An edge lies between the mesh's points, where the correction is interpolated. The numerical error is about ±0.25 eV, mostly from the basis. That error's share from the basis isn't measured for this crystal, but is taken as 40% of the correction, and at least 0.25 eV."], "uncertainty_of_the_calculation": {"band gap": "0.25 eV"}}}, "run_times": {"this_calculation": ["G₀W₀@HSE06 quasiparticle energies with their ground state, 2 runs (38 atoms, 1,467 bands, 100 eV screening cutoff): 50 s (4 k-points) and 2.3 min (9 k-points) on 16 vCPUs (AMD EPYC).", "G₀W₀@HSE06 quasiparticle energies without the basis correction, with their ground state (38 atoms, 9 k-points, 1,467 bands, 100 eV screening cutoff): 2.2 min on 16 vCPUs (Intel Xeon).", "G₀W₀@HSE06 quasiparticle energies with the basis correction, with their ground state (38 atoms, 9 k-points, 897 bands, 100 eV screening cutoff): 86 s on 16 vCPUs (Intel Xeon).", "r²SCAN single point with band energies (38 atoms, 3×3×3 k-mesh, bands at 3 k-points): 31 s on 16 vCPUs (AMD EPYC).", "r²SCAN+SOC single point with band energies (38 atoms, 3×3×3 k-mesh, with a search for the band edges over many further k-points): 72 s on 16 vCPUs (AMD EPYC).", "Together these used 2.3 vCPU-hours."]}}